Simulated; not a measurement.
{"formula": "BaYAlSe4", "space_group": "P2_1/m", "property": "electric field gradients and quadrupole couplings", "method": {"name": "r²SCAN+rVV10", "program": "dft", "known_error": "In our tests on 74 crystals, 83 quadrupole couplings of various elements lay typically 10% from the measured ones, and within 25% four times in five, though small ones can be far off."}, "notes": ["The gradients are for atoms at rest. Vzz is the tensor's principal value of largest size. A coupling is the size of eQVzz/h, for the isotope's tabulated quadrupole moment Q (Stone, IAEA, INDC(NDS)-0833, 2021). A site's number counts its element's sites in the structure's order.", "The remaining notes are on the crystal's structure and ground state.", "The gap in r²SCAN+rVV10 is typically 20 to 30% too narrow, by our tests."], "caution": "Some of these results are doubtful; see the notes after them.", "structure": {"cell": {"a": 6.741, "b": 6.951, "c": 8.671, "beta": 107.77}, "sites": [["Ba", "2e", 0.2454, 0.25, 0.0595], ["Y", "2e", 0.2265, 0.25, 0.5544], ["Al", "2e", 0.7703, 0.25, 0.6762], ["Se", "2e", 0.5531, 0.25, 0.4098], ["Se", "2e", 0.5766, 0.25, 0.86], ["Se", "4f", 0.012, 0.508, 0.7207]], "relaxed_in": "r²SCAN+rVV10", "starting_structure": "a calculated one from the Alexandria database"}, "values": {"sites": {"Ba": {"Vzz_1e21_V_per_m2": -6.68, "asymmetry": 0.11, "isotope": "137Ba", "quadrupole_coupling_size_MHz": 38.1, "highest_NQR_line_MHz": 19.1}, "Y": {"Vzz_1e21_V_per_m2": 6.45, "asymmetry": 0.92}, "Al": {"Vzz_1e21_V_per_m2": 0.66, "asymmetry": 0.51, "Vzz_axis": "along b", "isotope": "27Al", "quadrupole_coupling_size_MHz": 2.35, "highest_NQR_line_MHz": 0.675}, "Se1": {"Vzz_1e21_V_per_m2": 8.26, "asymmetry": 0.14}, "Se2": {"Vzz_1e21_V_per_m2": 8.89, "asymmetry": 0.61}, "Se3": {"Vzz_1e21_V_per_m2": 5.45, "asymmetry": 0.36}}}, "ground_state": {"method": "r²SCAN+rVV10", "program": "dft", "energy_above_hull_meV_per_atom": 64, "magnetic_order": "none"}, "notes_on_the_results": {"notes": ["By Löwdin's projections, Al's p orbital along the axis of Vzz holds 0.59 electrons, and the two across it 0.61 each on average. These counts move charge from anions to cations, so they compare only between sites with like neighbours, and to about 0.03 electron. In our tests an imbalance of under 0.2 electron followed the gradient poorly.", "Where the asymmetry is near 1, Vzz's sign and axis say little."]}, "run_times": {"this_property": ["r²SCAN+rVV10 single point with electric field gradients (14 atoms, 96 k-points): 13 s on 16 vCPUs (AMD EPYC).", "r²SCAN+rVV10 single point (14 atoms, 96 k-points): 16 s on 16 vCPUs (AMD EPYC).", "Together these used 7.7 vCPU-minutes."]}}